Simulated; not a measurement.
{"formula": "Sr2Si5N8", "space_group": "Pmn2_1", "property": "an insulator's band gap by Slater's half-occupation idea, a semilocal stand-in for GW", "method": {"name": "the DFT-1/2 method, starting from the crystal as relaxed in r²SCAN", "program": "VASP 6.6.1; Quantum ESPRESSO 7.5 for the free atoms' tabulated potentials", "run_in": "PBEsol-1/2", "in_general": "Ferreira, Marques and Teles's method (2008) adds to PBEsol the change in an atom's potential on losing half an electron, cut off to give the widest gap. It is self-consistent, without spin–orbit coupling. Against Tran and Blaha's measured gaps (2017), ours average 0.3 eV too wide for 32 semiconductors (at worst 1.0), and too narrow for five wide-gap oxides (0.5), seven wide-gap halides (1.0), and copper(I) oxide and halides (0.9). Quantum ESPRESSO's atomic code gives that change in the potential, and VASP the levels. Our own scripts trim the change, add it to the PAW data, choose the shells and radii, and find the band edges.", "caveats": ["Its base functional and its rule for d shells were kept here partly because the alternatives overshot measured gaps further, and this crystal may have been among those compared."]}, "values": {"band_gap_in_PBEsol-1/2_in_eV": 5.19, "excess_of_the_least_direct_gap_over_the_band_gap_in_PBEsol-1/2_in_eV": 0.02}, "structure": {"cell": {"a": 5.707, "b": 6.834, "c": 9.331}, "sites": [["Sr", "2a", 0, 0.117, 0], ["Sr", "2a", 0, 0.1285, 0.3682], ["Si", "2a", 0, 0.5801, 0.9071], ["Si", "2a", 0, 0.5982, 0.4663], ["Si", "2a", 0, 0.9453, 0.6907], ["Si", "4b", 0.2482, 0.6672, 0.1854], ["N", "2a", 0, 0.414, 0.5951], ["N", "2a", 0, 0.5746, 0.0965], ["N", "2a", 0, 0.8093, 0.8462], ["N", "2a", 0, 0.8255, 0.5299], ["N", "4b", 0.2473, 0.0872, 0.6964], ["N", "4b", 0.2494, 0.5559, 0.3573]], "relaxed_in": "r²SCAN", "starting_structure": "a calculated one from the Materials Project"}, "notes_on_the_results": {"notes": ["Band gap in PBEsol-1/2, by VASP, on the structure that r²SCAN gave: 5.19 eV, indirect, from a point near k = (0, 0.16, 0) to Γ. At their nearest, the two edges' k-points lie 0.14 Å⁻¹ apart. The least direct gap is 5.21 eV, at a point near k = (0, 0.09, 0). Here k is in the reciprocal axes of the conventional cell.", "In plain PBEsol, the valence top's projection on the atoms' orbitals is 95% N p. Half an electron was taken from N 2p.", "The radius was scanned on a coarser k-mesh, where plain PBEsol gives a gap of 3.14 eV. With N 2p's potential cut off at 1.33, 1.55 and 1.82 Å, the gap is 4.95, 5.17 and 4.67 eV, so 1.51 Å was taken, at the peak of a curve through those.", "With the correction, the projection is 95% N p at the valence top, and 33% Sr s, 21% Si p and 16% Si s at the conduction bottom. Only 52% of the bottom projects on the atoms' orbitals, so much of it lies outside their spheres, which those shares don't show.", "Band gap in r²SCAN itself, by our DFT code in the ground state: 3.73 eV, indirect, from a point near k = (0, 0.2, 0) to the zone-boundary point k = (0, 0.5, 0)."]}, "run_times": {"this_calculation": ["VASP, PBEsol-1/2 ground state and band-edge search, with the coarser runs that choose the correction (30 atoms, 36 k-points): 7.7 min on 16 vCPUs (AMD EPYC)."]}}